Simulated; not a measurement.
{"formula": "MgSiN2", "space_group": "Pna2_1", "property": "point defect", "of": {"defect": "Mg vacancy"}, "method": {"name": "HSE06 supercell at one k-point, with the atoms held where r²SCAN left them after a search in PBEsol, and corrected for its size", "program": "VASP 6.6.1, with our DFT code for the band gap and the permittivities, and pydefect 0.10.1 for the correction", "known_error": "This sort of defect wasn't checked systematically, but donors' levels deeper than 0.1 eV were 0.3 eV from measured ones on average, and anion vacancies' 0.5 eV; it binds localised holes less deeply than our study in r²SCAN, by up to 2 eV in the widest gaps."}, "notes": ["Charges from +4 to −2 were calculated, in a supercell of 64 atoms whose images lie 9.7 Å apart. There, at one mean-value k-point, away from Γ, VASP relaxed 52 defect structures with PBEsol, and then, with r²SCAN, the best at each charge that the defect held. A relaxation stops, often at its first step in the second functional, once it is predicted to gain under 4 meV more in the first or 8 meV in the second, and that gain is counted. One that runs out of steps may have up to 50 meV left. The size correction (after Kumagai and Oba) uses a static permittivity of 7.5 to 9.3 by axis.", "At a charge of 0 or above, the vacancy's holes can bond the anions around it in many ways. So further starting structures brought those anions together, or moved one towards the empty site. The most promising new structures, if any, were also relaxed in r²SCAN, and count where it finds them clearly lower. A still lower one isn't ruled out.", "The remaining notes are on the crystal's structure and ground state.", "The gap in r²SCAN is typically 20 to 30% too narrow, by our tests."], "caution": "Some of these results are doubtful; see the notes after them.", "structure": {"cell": {"a": 5.272, "b": 6.453, "c": 4.985}, "sites": [["Mg", "4a", 0.0846, 0.1228, 0], ["Si", "4a", 0.0701, 0.6254, 0.0124], ["N", "4a", 0.0484, 0.5953, 0.3594], ["N", "4a", 0.1094, 0.1557, 0.4229]], "relaxed_in": "r²SCAN", "starting_structure": "a calculated one from the Materials Project"}, "values": {"host_band_gap_eV": 5.53, "stable_charges": [0, -1, -2], "further_charges_may_be_stable": true, "transition_levels": [{"charges": "0/-1", "above_valence_band_eV": null, "below_conduction_band_eV": null}, {"charges": "-1/-2", "above_valence_band_eV": 1.71, "below_conduction_band_eV": 3.82}]}, "ground_state": {"method": "r²SCAN", "program": "our DFT code", "energy_above_hull_meV_per_atom": 0, "magnetic_order": "none"}, "notes_on_the_results": {"notes": ["VASP then ran HSE06 on three of the defect's structures and on the perfect cell, with the atoms held. Those are the states that were stable in r²SCAN or might become so, and the hybrid hasn't tested any other charge. The valence-band top is the perfect cell's highest level, moved by r²SCAN's step from its k-point to the true top, and the gap of 5.5 eV is HSE06's by our DFT code.", "As the Fermi level rises through the gap, the defect's charge goes from 0 to −1, then −2. (0/−1) isn't settled: at a charge of 0, a further hole may well be held like the one before it, but this method can't show by how much. (−1/−2) lies 1.71 eV above the valence-band top and 3.82 eV below the conduction-band bottom. It isn't known whether the defect can turn positive.", "Counting from the valence-band top, the study from r²SCAN's energies, in the same gap, has (0/−1) not settled; (−1/−2) at 2.08 eV. That study's energy at a charge of −1 isn't plain r²SCAN's, whose self-interaction tends to spread a carrier. The trapped hole's energy is taken from its orbital, as calculated in the same structure without that carrier.", "At a charge of −2, its 4 nearest N (at first 2.07 to 2.12 Å away) move about 0.15 Å outwards. At a charge of −1, with one unpaired electron and 71% of the atoms' spin on one N, its 4 nearest N (at first 2.07 to 2.12 Å away) move about 0.15 Å outwards.", "With self-interaction taken out, the study in r²SCAN traps a hole 2.08 eV from the valence-band top, at a charge of −1. Methods can differ by half an eV or more on such a carrier, even on one structure.", "The study in r²SCAN has these doubts, which the hybrid hasn't tested. With the Fermi level at the valence-band top, Si on Mg's site and a distant vacancy of Si together cost 2.9 eV less, so there this vacancy may turn into such a pair.", "HSE06 often makes so wide a gap too narrow, by a few tenths of an eV or, in the widest, by over 2 eV, so levels may lie further from one edge or both than is given, and one just inside the true gap may be missed.", "The remaining notes are on the crystal's structure and ground state.", "Learned potentials relaxed some other structures of this formula and put them higher, and DFT didn't calculate them, so one may still be lower."]}, "run_times": {"this_property": ["Our DFT code, r²SCAN single point (16 atoms, 72 k-points): 10 s on 4 vCPUs (AMD EPYC).", "Our DFT code, HSE06 single point with band energies (16 atoms, 36 k-points, bands at 1 k-point): 24 s on 16 vCPUs (AMD EPYC).", "Our DFT code, r²SCAN single point with band energies (16 atoms, 108 k-points, bands at 4 k-points): 11 s on 4 vCPUs (AMD EPYC).", "Our DFT code, r²SCAN DFPT Γ-point phonons, permittivity and Born charges with their ground state (16 atoms, 72 k-points, further k-points of its own for the field's response): 35 s on 16 vCPUs (Intel Xeon).", "pydefect, finite-size charge corrections, 59 runs: 2 to 3 s each on 4 vCPUs, summing to 2.1 min.", "Its runs, timed or not, include those on the perfect crystal, and the semilocal search for the defect's structures."]}}